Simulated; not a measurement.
{"formula": "Al2SiO5", "space_group": "Pnma", "property": "electric field gradients and quadrupole couplings", "method": {"name": "r²SCAN", "program": "dft", "known_error": "In our tests on 74 crystals, 83 quadrupole couplings of various elements lay typically 10% from the measured ones, and within 25% four times in five, though small ones can be far off."}, "notes": ["The gradients are for atoms at rest. Vzz is the tensor's principal value of largest size. A coupling is the size of eQVzz/h, for the isotope's tabulated quadrupole moment Q (Stone, IAEA, INDC(NDS)-0833, 2021). A site's number counts its element's sites in the structure's order.", "The remaining notes are on the crystal's structure and ground state.", "The gap in r²SCAN is typically 20 to 30% too narrow, by our tests."], "values": {"sites": {"Al1": {"Vzz_1e21_V_per_m2": -2.21, "asymmetry": 0.49, "Vzz_axis": "towards a neighbouring O", "isotope": "27Al", "quadrupole_coupling_size_MHz": 7.82, "highest_NQR_line_MHz": 2.25}, "Al2": {"Vzz_1e21_V_per_m2": -1.81, "asymmetry": 0.39, "Vzz_axis": "at 29° to its shortest bond (to O)", "isotope": "27Al", "quadrupole_coupling_size_MHz": 6.41, "highest_NQR_line_MHz": 1.87}, "Si": {"Vzz_1e21_V_per_m2": -1.72, "asymmetry": 0.16}, "O1": {"Vzz_1e21_V_per_m2": 7.43, "asymmetry": 0.11, "isotope": "17O", "quadrupole_coupling_size_MHz": 4.6, "highest_NQR_line_MHz": 1.38}, "O2": {"Vzz_1e21_V_per_m2": -5.44, "asymmetry": 0.04, "isotope": "17O", "quadrupole_coupling_size_MHz": 3.37, "highest_NQR_line_MHz": 1.01}, "O3": {"Vzz_1e21_V_per_m2": -6.32, "asymmetry": 0.72, "isotope": "17O", "quadrupole_coupling_size_MHz": 3.91, "highest_NQR_line_MHz": 1.08}, "O4": {"Vzz_1e21_V_per_m2": -7.33, "asymmetry": 0.56, "isotope": "17O", "quadrupole_coupling_size_MHz": 4.54, "highest_NQR_line_MHz": 1.29}}}, "structure": {"cell": {"a": 7.68, "b": 5.766, "c": 7.5}, "sites": [["Al", "4a", 0, 0, 0], ["Al", "4c", 0.1548, 0.25, 0.3574], ["Si", "4c", 0.3403, 0.25, 0.8464], ["O", "4c", 0.0018, 0.25, 0.5231], ["O", "4c", 0.0665, 0.25, 0.143], ["O", "4c", 0.4091, 0.25, 0.6399], ["O", "8d", 0.2227, 0.0142, 0.8743]], "relaxed_in": "r²SCAN", "starting_structure": "a measured one from the Crystallography Open Database"}, "ground_state": {"method": "r²SCAN", "program": "dft", "energy_above_hull_meV_per_atom": 0, "magnetic_order": "none"}, "notes_on_the_results": {"notes": ["By Löwdin's projections, Al1's p orbital along the axis of Vzz holds 0.42 electrons, and the two across it 0.40 each on average; Al2's p orbital along the axis of Vzz holds 0.40 electrons, and the two across it 0.37 each on average. These counts move charge from anions to cations, so they compare only between sites with like neighbours, and to about 0.03 electron. So small an imbalance says little about the gradient."]}, "run_times": {"this_property": ["r²SCAN single point with electric field gradients (32 atoms, 120 k-points): 6 s on 16 vCPUs (AMD EPYC).", "r²SCAN single point (32 atoms, 120 k-points): 7 s on 16 vCPUs (AMD EPYC).", "Together these used 3.5 vCPU-minutes."]}}